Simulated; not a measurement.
{"formula": "Ba2BiSbO6", "space_group": "R-3", "property": "point defect", "of": {"defect": "Dy on Bi's site"}, "method": {"name": "HSE06 supercell at one k-point, with the atoms held where r²SCAN left them after a search in PBEsol, and corrected for its size, with the 4f electrons of Dy held in the core, as many as Dy³⁺ has", "program": "VASP 6.6.1, with our DFT code for the band gap and the permittivities, and pydefect 0.10.1 for the correction", "known_error": "This sort of defect wasn't checked systematically, but donors' levels deeper than 0.1 eV were 0.3 eV from measured ones on average, and anion vacancies' 0.5 eV; any level at which the 4f shell of Dy gains or loses an electron is missing, and so is any charge that needs one."}, "notes": ["Charges from +2 to −2 were calculated, in a supercell of 60 atoms whose images lie 10.4 Å apart. There, at one mean-value k-point, away from Γ, VASP relaxed 17 defect structures with PBEsol, and then, with r²SCAN, the best at each charge that the defect held. A relaxation stops, often at its first step in the second functional, once it is predicted to gain under 4 meV more in the first or 8 meV in the second, and that gain is counted. One that runs out of steps may have up to 50 meV left. The size correction (after Kumagai and Oba) uses a static permittivity of 29 to 35 by axis.", "An electron that might trap itself beside it wasn't sought. Only the nearest neighbours are listed, so longer bonds may be left out.", "In such a compound of Bi, HSE06's gap may be too wide as well as too narrow, and the levels' depths err with it.", "The remaining notes are on the crystal's structure and ground state.", "With spin–orbit coupling a gap in r²SCAN is usually too narrow, so it needn't be nearer the real one than the gap without."], "caution": "Some of these results are doubtful; see the notes after them.", "values": {"host_band_gap_eV": 2.87, "stable_charges": [0, -2], "transition_levels": [{"charges": "0/-2", "above_valence_band_eV": 2.8, "below_conduction_band_eV": 0.06}]}, "structure": {"cell": {"a": 6.08, "c": 14.73}, "sites": [["Ba", "6c", 0, 0, 0.251], ["Bi", "3a", 0, 0, 0], ["Sb", "3b", 0, 0, 0.5], ["O", "18f", 0.027, 0.4679, 0.2448]], "relaxed_in": "r²SCAN", "starting_structure": "a measured one from the Crystallography Open Database"}, "ground_state": {"method": "r²SCAN", "program": "our DFT code", "energy_above_hull_meV_per_atom": 0, "magnetic_order": "none"}, "notes_on_the_results": {"notes": ["VASP then ran HSE06 on three of the defect's structures and on the perfect cell, with the atoms held. Those are the states that were stable in r²SCAN or might become so, and the hybrid hasn't tested any other charge. The valence-band top is the perfect cell's highest level, moved by r²SCAN's step from its k-point to the true top, and the gap of 2.9 eV is HSE06's by our DFT code. These values leave out spin–orbit coupling, which narrows the ground state's gap by 0.27 eV.", "As the Fermi level rises through the gap, the defect's charge goes from 0 to −2. (0/−2) lies 2.80 eV above the valence-band top and 0.06 eV below the conduction-band bottom. It takes more than one electron at once (negative U), and there the charge −1 lies 0.42 eV higher. No positive state was found to be stable in the gap.", "Counting from the valence-band top, the study from r²SCAN's energies, in the same gap, has no level in the gap.", "At a charge of 0, it has 6 O at 2.26 Å, where Bi had 6 O at 2.32 Å. At a charge of −2, it has 6 O at 2.17 to 2.27 Å, where Bi had 6 O at 2.32 Å.", "The 4f electrons of Dy are held in the core, so any band edge, level or trapping that they would bring is left out. That near the conduction-band bottom, and at so high a charge, (0/−2) may not lie in the gap at all, given the error of the correction for the cell's size.", "The remaining notes are on the crystal's structure and ground state.", "Without spin–orbit coupling, a wide gap in r²SCAN of an oxide of Bi is typically within about 10% of the measured edge of absorption."]}, "run_times": {"this_property": ["Our DFT code, r²SCAN single point (10 atoms, 4×4×4 k-mesh): 6 s on 4 vCPUs (AMD EPYC).", "Our DFT code, HSE06 single point with band energies (10 atoms, 4×4×4 k-mesh, bands at 2 k-points): 34 s on 16 vCPUs (AMD EPYC).", "Our DFT code, r²SCAN single point with band energies (10 atoms, 5×5×5 k-mesh, bands at 4 k-points): 9 s on 4 vCPUs (AMD EPYC).", "Our DFT code, r²SCAN DFPT Γ-point phonons, permittivity and Born charges with their ground state (10 atoms, 4×4×4 k-mesh, further k-points of its own for the field's response): 26 s on 16 vCPUs (AMD EPYC).", "pydefect, finite-size charge corrections, 20 runs: 1 to 2 s each on 4 vCPUs, summing to 38 s.", "Its runs, timed or not, include those on the perfect crystal, and the semilocal search for the defect's structures."]}}